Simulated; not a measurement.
{"formula": "Y3ZnIn3", "space_group": "C2/m", "property": "orbital make-up of the electronic states", "method": {"name": "r²SCAN, with Löwdin's projections of the states", "program": "our DFT code", "known_error": "In our tests on 61 crystals, our DFT code and VASP agreed within 0.05 eV on a centre and 1 point on a share nine times in ten, but another choice of orbitals often changes a share by 10 to 60% of itself, and typically moves a centre by 0.1 eV, or by 0.3 for an early metal's d and 0.7 for a metal's p."}, "notes": ["Our DFT code projects the states on free atoms' orbitals, made orthogonal by Löwdin's method, and our own script averages over energy, so counts and shares are approximate.", "A shell's centre is the mean energy of the middle 80% of its filled states, over all its element's atoms, and its marks are the means around their 10% and 90% points. Its count includes its share of the bonds, so a formally empty shell has one too.", "In our tests against measurement (in arXiv:1505.05245 and arXiv:2007.11150), r²SCAN put the d states of Zn and Cd 1.6 to 3.2 eV too high.", "Energies are from the Fermi level, and states are counted down to −17 eV. A shell may have gaps between its marks, so its centre is a mean and needn't be a level. Weight in a distant band can pull a mark far out, and the centre too.", "Densities of states are of both spins, and are converged to about 5%, except beside narrow peaks and in dips. Those at the Fermi level are averaged over about 0.1 eV, so beside a steep edge they take in its tail.", "The rest of the states lies in shells that aren't named, such as most elements' outer s, or in no orbital, as between the atoms. Most metals' empty p shells aren't projected on, so their neighbours' counts and shares take in part of that weight.", "The d shell of Y is wide enough to take in part of the neighbours' states, so its weight in the filled states and at the Fermi level can be too high.", "These states are calculated without spin–orbit coupling, which would split In 5p."], "caution": "The crystal's structure or ground state is in some doubt; see the notes after the results.", "values": {"filled_shells": {"Y 4d": {"electrons_per_atom": 2.0, "centre_eV": -1.64, "lower_mark_eV": -5.4, "upper_mark_eV": -0.2}, "Zn 3d": {"electrons_per_atom": 9.9, "centre_eV": -7.45, "lower_mark_eV": -7.6, "upper_mark_eV": -7.3}, "In 5s": {"electrons_per_atom": 1.2, "centre_eV": -5.8, "lower_mark_eV": -7.9, "upper_mark_eV": -2.7}, "In 5p": {"electrons_per_atom": 2.6, "centre_eV": -2.03, "lower_mark_eV": -5.5, "upper_mark_eV": -0.6}}, "states_at_the_fermi_level_per_eV_per_atom": 0.47, "mean_states_per_eV_per_atom_in_ranges_from_the_fermi_level": {"−1.5 to 0 eV": 0.74, "−0.3 to 0 eV": 0.53, "0 to 0.3 eV": 0.59, "0 to 1.5 eV": 0.55}, "shares_at_the_fermi_level_percent": {"Y 4d": 70, "In 5p": 22, "In 5s": 1, "the rest": 7}, "states_at_the_fermi_level_per_eV_per_atom_of_its_element": {"Y 4d": 0.77, "Zn 3d": 0.011, "In 5s": 0.014, "In 5p": 0.24}}, "structure": {"cell": {"a": 11.215, "b": 4.566, "c": 14.951, "beta": 109.47}, "sites": [["Y", "4i", 0.0356, 0, 0.3825], ["Y", "4i", 0.0993, 0, 0.92], ["Y", "4i", 0.239, 0, 0.2256], ["Zn", "4i", 0.2578, 0, 0.6126], ["In", "4i", 0.3617, 0, 0.4555], ["In", "4i", 0.3805, 0, 0.9249], ["In", "4i", 0.4727, 0, 0.7647]], "relaxed_in": "r²SCAN", "starting_structure": "a calculated one from the Alexandria database"}, "ground_state": {"method": "r²SCAN", "program": "our DFT code", "energy_above_hull_meV_per_atom": 27, "magnetic_order": "ferromagnetic"}, "notes_on_the_results": {"notes": ["Within 1.5 eV of the Fermi level the density of states, per eV and atom and averaged over about 0.1 eV, is highest (0.95) at −0.75 eV. It stays above half of that from −1.88 to −0.03 eV, which reaches beyond those 1.5 eV. Within 1.5 eV of the Fermi level it is lowest (0.46) at +1.40 eV.", "The remaining notes are on the crystal's structure and ground state.", "DFT often gives a metal weak moments that the real one lacks, so this one's may not be real."]}, "run_times": {"this_property": ["Our DFT code, r²SCAN single point with density of states (14 atoms, 9×9×9 k-mesh, 16×16×16 k-mesh for the density of states, spin-polarised): 12 min on 16 vCPUs (AMD EPYC)."]}}